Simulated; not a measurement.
{"material": "amorphous Al₆₆Si₂₀Zr₁₄ oxide", "family": "silicate glasses and oxynitrides", "design": {"base": "Al", "second": "Zr", "second_percent": 14, "third": "Si", "third_percent": 20, "fourth": null, "fourth_percent": 0, "nitrogen": 0}, "nominal_atomic_percent": {"Al": 24.72, "O": 62.55, "Si": 7.49, "Zr": 5.24}, "method": "One cell of this glass, which learned potentials quenched from the melt and DFT then relaxed. One cell's values scatter about the glass's. Springs kept the hot anions from pairing. So fast a quench leaves more disorder than a real glass has, and the composition may really crystallise or unmix. VASP then calculated the cells in r²SCAN+rVV10 at one k-point, without spin. A cell counts as relaxed if no force is over 0.15 eV/Å. A learned potential proposes how the ions follow a strain or a field, and directions in which it slides are pinned. That can leave one cell's modulus a fifth too high. The moduli are Voigt's averages, an upper bound. Neighbours are counted within 1.32 times the cation's usual distance to its three nearest anions, and their means are over the cations. The mean bond length averages each kind of bond's median. The formation energy is from the elements' crystals and molecules, whose runs had their own cutoff and k-meshes, with no correction. The electrons' responses are plain r²SCAN's. The spectrum is of independent electrons on a finer mesh, with the empty bands raised by HSE06's shift. Tauc's line is fitted where α is 30,000 to 200,000 per cm, and no gap is given where it ends well below the cells' lowest transitions. The index is at 633 nm, from ε∞ in a finite field, with that spectrum's dispersion.", "check_against_measurements": {"summary": "Against measurements on dense films and bulk glasses of oxides and oxynitrides, this method's mean error, and its root-mean-square error in a change, were: density 1% low and 5% (45 cases); Young's modulus 18% low and 21% (29 cases); index 1% high and 3% (34 cases); dielectric constant κ 3% low and 37% (76 cases); Tauc gap 13% low and 23% (31 cases, and 1 with no value). Over amorphous materials of all sorts, they were 1% high and 2% for 50 bond lengths, and 1% high and 13% for 53 coordination numbers. No formation energy or thermal conductivity was compared.", "properties": {"density": {"bar": "met", "least_change_taken_as_resolved": "12%"}, "Young's modulus": {"bar": "missed, with an error in a change of 21% (23% among films), against a bar of 11% and 64% for predicting no change", "least_change_taken_as_resolved": "26%"}, "refractive index": {"bar": "missed, with an error in a change of 4.1% among films, against a bar of 3.5% and 19% for predicting no change", "least_change_taken_as_resolved": "7%"}, "dielectric constant κ": {"bar": "missed, with an error in a change of 37% (45% among films), against a bar of 15% and 90% for predicting no change", "least_change_taken_as_resolved": "45%"}, "Tauc gap": {"bar": "missed, with an error in a change of 23%, against a bar of 9% and 39% for predicting no change", "least_change_taken_as_resolved": "26%"}, "mean bond length": {"bar": "missed, with an error in a change of 2.7% among films, against a bar of 2% and 22% for predicting no change", "least_change_taken_as_resolved": "4%"}, "mean coordination number": {"bar": "missed, with an error in a change of 13% (15% among films), against a bar of 10% and 69% for predicting no change", "least_change_taken_as_resolved": "17%"}}}, "atoms_in_the_cell": {"Al": 24, "O": 62, "Si": 8, "Zr": 5}, "density_g_per_cm3": 3.476, "youngs_modulus_gpa": 154.532, "mean_coordination": 4.784, "mean_bond_length_angstrom": 1.856, "formation_energy_ev_per_atom": -3.212, "static_dielectric_constant": 10.069, "refractive_index": 1.738, "tauc_gap_ev": 5.616, "bulk_modulus_gpa": 115.046, "shear_modulus_gpa": 60.547, "electronic_dielectric_constant": 2.969, "hse06_gap_between_levels_at_gamma_ev": 5.388, "failures": [], "structure_from_the_learned_potential": {"cubic_cell_side_angstrom": 10.379, "positions_angstrom": {"Al": [[5.646, 4.808, 4.158], [8.24, 6.217, 4.804], [3.39, 3.805, 2.315], [6.584, 7.288, 2.476], [10.135, 0.484, 3.321], [5.38, 0.587, 0.886], [10.14, 4.617, 6.129], [7.379, 6.64, 0.035], [1.031, 2.762, 8.247], [7.459, 2.773, 6.602], [1.19, 6.143, 3.682], [8.159, 3.276, 4.103], [9.336, 7.847, 2.635], [9.848, 2.561, 0.74], [4.368, 7.685, 0.89], [7.135, 7.565, 7.574], [7.701, 1.369, 9.119], [10.347, 1.508, 5.889], [1.657, 8.565, 2.314], [3.496, 9.402, 6.533], [2.523, 1.015, 3.954], [3.001, 5.054, 5.812], [7.483, 4.68, 8.564], [5.566, 9.281, 9.082]], "O": [[7.672, 3.503, 2.466], [6.845, 6.072, 3.734], [7.528, 6.542, 6.279], [0.0, 9.257, 2.546], [6.94, 8.034, 9.288], [5.847, 6.731, 0.961], [0.578, 4.44, 8.895], [0.618, 3.137, 6.545], [5.009, 9.24, 0.417], [0.67, 2.114, 9.882], [8.674, 6.073, 9.085], [7.558, 8.69, 3.161], [7.659, 1.018, 7.287], [10.281, 6.251, 7.057], [4.747, 7.726, 2.811], [2.307, 7.613, 3.807], [9.176, 4.709, 4.598], [3.097, 2.157, 2.79], [3.177, 0.718, 5.682], [8.576, 4.109, 7.23], [1.386, 10.11, 9.974], [9.658, 7.285, 4.406], [8.765, 2.223, 5.388], [8.422, 0.831, 3.192], [7.177, 4.737, 0.044], [2.507, 3.537, 0.75], [5.753, 2.512, 0.719], [6.088, 5.884, 8.211], [8.203, 2.415, 0.185], [3.938, 6.997, 9.501], [0.488, 6.843, 2.179], [3.46, 3.385, 5.519], [1.362, 5.356, 5.24], [2.38, 10.189, 2.64], [2.201, 5.084, 2.668], [10.065, 4.245, 1.158], [2.797, 2.382, 7.95], [9.018, 0.284, 9.536], [0.153, 8.857, 8.339], [4.315, 8.562, 5.276], [1.977, 8.526, 6.771], [8.385, 8.867, 6.854], [3.822, 9.427, 8.296], [3.841, 1.143, 0.073], [6.649, 3.625, 5.12], [5.054, 1.887, 7.106], [6.06, 9.154, 7.281], [6.176, 0.578, 9.533], [6.785, 10.349, 5.045], [4.958, 4.289, 2.702], [2.582, 7.989, 0.904], [0.378, 1.008, 7.641], [5.929, 0.349, 2.521], [8.235, 7.059, 1.521], [4.397, 4.337, 9.343], [0.212, 1.517, 1.902], [10.089, 10.082, 5.259], [6.812, 2.989, 8.439], [0.897, 1.519, 4.352], [0.884, 6.728, 9.614], [4.207, 5.927, 4.748], [3.45, 5.711, 7.339]], "Si": [[7.253, 10.005, 6.534], [7.149, 10.27, 3.446], [10.25, 5.886, 8.634], [3.932, 7.488, 4.186], [7.086, 3.399, 0.988], [3.592, 2.136, 6.512], [0.076, 0.019, 8.943], [4.475, 5.745, 8.576]], "Zr": [[2.163, 8.386, 9.116], [10.356, 8.419, 6.248], [2.096, 1.41, 0.995], [4.763, 2.441, 9.116], [1.236, 5.214, 0.789]]}}, "structure_relaxed_by_dft": {"cubic_cell_side_angstrom": 10.349, "positions_angstrom": {"Al": [[5.625, 4.79, 4.142], [8.225, 6.178, 4.775], [3.366, 3.8, 2.321], [6.563, 7.27, 2.467], [10.1, 0.493, 3.32], [5.355, 0.586, 0.89], [10.117, 4.59, 6.108], [7.358, 6.621, 0.033], [1.036, 2.75, 8.223], [7.433, 2.759, 6.587], [1.142, 6.142, 3.679], [8.135, 3.233, 4.083], [9.305, 7.84, 2.61], [9.824, 2.576, 0.739], [4.355, 7.656, 0.895], [7.115, 7.535, 7.552], [7.68, 1.363, 9.105], [10.322, 1.491, 5.881], [1.642, 8.535, 2.302], [3.5, 9.379, 6.518], [2.531, 1.002, 3.944], [2.982, 5.033, 5.784], [7.459, 4.674, 8.522], [5.547, 9.252, 9.061]], "O": [[7.646, 3.507, 2.458], [6.819, 6.057, 3.727], [7.539, 6.524, 6.257], [10.343, 9.249, 2.531], [6.915, 8.009, 9.264], [5.828, 6.7, 0.956], [0.573, 4.419, 8.861], [0.627, 3.116, 6.522], [4.989, 9.213, 0.424], [0.665, 2.098, 9.852], [8.645, 6.071, 9.044], [7.545, 8.675, 3.149], [7.648, 1.016, 7.283], [10.26, 6.235, 7.024], [4.733, 7.709, 2.801], [2.287, 7.597, 3.803], [9.153, 4.671, 4.575], [3.098, 2.148, 2.787], [3.174, 0.705, 5.665], [8.564, 4.091, 7.209], [1.375, 10.072, 9.968], [9.658, 7.232, 4.363], [8.74, 2.202, 5.384], [8.386, 0.862, 3.182], [7.157, 4.732, 0.027], [2.493, 3.531, 0.757], [5.734, 2.5, 0.718], [6.064, 5.872, 8.158], [8.183, 2.42, 0.174], [3.929, 6.987, 9.464], [0.496, 6.852, 2.147], [3.465, 3.373, 5.491], [1.346, 5.33, 5.221], [2.377, 10.154, 2.627], [2.182, 5.083, 2.678], [10.029, 4.258, 1.152], [2.798, 2.366, 7.922], [8.977, 0.263, 9.53], [0.16, 8.822, 8.318], [4.313, 8.536, 5.265], [1.979, 8.503, 6.746], [8.369, 8.843, 6.85], [3.815, 9.416, 8.279], [3.82, 1.137, 0.064], [6.623, 3.606, 5.103], [5.06, 1.863, 7.073], [6.038, 9.122, 7.258], [6.155, 0.576, 9.508], [6.766, 10.327, 5.037], [4.939, 4.289, 2.68], [2.576, 7.954, 0.902], [0.374, 0.994, 7.626], [5.887, 0.354, 2.529], [8.21, 7.034, 1.516], [4.379, 4.329, 9.326], [0.205, 1.535, 1.91], [10.047, 10.042, 5.223], [6.785, 2.986, 8.409], [0.91, 1.505, 4.349], [0.887, 6.71, 9.578], [4.193, 5.908, 4.733], [3.422, 5.689, 7.312]], "Si": [[7.237, 9.979, 6.524], [7.12, 10.253, 3.438], [10.219, 5.869, 8.602], [3.913, 7.466, 4.174], [7.059, 3.402, 0.981], [3.595, 2.123, 6.484], [0.068, 0.01, 8.934], [4.454, 5.727, 8.544]], "Zr": [[2.166, 8.362, 9.095], [10.331, 8.385, 6.234], [2.086, 1.395, 1.006], [4.749, 2.429, 9.087], [1.244, 5.218, 0.789]]}}, "run_times": ["melt and quench on the learned potential PET-MAD-S 1.6 (with VASP's single points, to correct its pressure), 6 runs (96 to 99 atoms): 5,850 to 7,391 s each on 4 vCPUs (AMD EPYC).", "r²SCAN+rVV10 relaxation in VASP, 6 runs (96 to 99 atoms): 222 to 340 s each on 16 vCPUs (AMD EPYC, Intel Xeon).", "r²SCAN response to a field in VASP, 4 runs (96 to 99 atoms): 483 to 1,253 s each on 16 vCPUs (AMD EPYC, Intel Xeon).", "r²SCAN+rVV10 force constants in VASP, 4 runs (96 to 99 atoms): 484 to 633 s each on 16 vCPUs (AMD EPYC, Intel Xeon).", "r²SCAN+rVV10 elastic constants in VASP, 6 runs (96 to 99 atoms): 446 to 1,005 s each on 16 vCPUs (AMD EPYC, Intel Xeon).", "HSE06 levels in VASP, 4 runs (96 to 99 atoms): 153 to 202 s each on 16 vCPUs (AMD EPYC).", "r²SCAN optical spectrum in VASP, 4 runs (96 to 99 atoms): 430 to 691 s each on 16 vCPUs (AMD EPYC, Intel Xeon)."]}